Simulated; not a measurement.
{"material": "A free film of monoclinic (P2₁/c) ZrO2 with (100) faces, 6 layers of cations thick, at its crystal's own lattice, with 1 × (NH3 taken up) on each face of the cell", "series": ["A free film of monoclinic (P2₁/c) ZrO2 with (100) faces, 6 layers of cations thick, at its crystal's own lattice, with both faces ended alike. What changes is the ending.", "A free film of ZrO2 with faces that come from the fluorite cube's {100}, 6 layers of cations thick, at its crystal's own lattice, with 1 × (NH3 taken up) on each face of the cell. What changes is the phase and its face.", "A free film of a compound in the phase monoclinic (P2₁/c) with (100) faces, 6 layers of cations thick, at its crystal's own lattice, with 1 × (NH3 taken up) on each face of the cell. What changes is the compound.", "A free film of monoclinic (P2₁/c) ZrO2 with (100) faces, 6 layers of cations thick, at its crystal's own lattice, with n × (NH3 taken up) on each face of the cell. What changes is the number n."], "method": "Plane-wave PAW DFT in VASP 6.6.1, with static nuclei and a 600 eV cutoff, on a neutral periodic film of Zr12O24H6N2 with 14 Å of vacuum and a dipole correction. It was cut from the crystal's r²SCAN+rVV10 structure (indexed on a cell of 5.130, 5.234 and 5.291 Å at 90.0°, 99.1° and 90.0°), with a face of 5.234 × 5.291 Å at 90.0°. Energies are on a 2×2 k-mesh that is shifted off Γ. Levels are on a 2×2 one with Γ, which can miss a band's edge, and so are HSE06's energies, as differences from r²SCAN+rVV10's. One-shot HSE06 is HSE06's energy and levels on r²SCAN+rVV10's orbitals, without self-consistency. There is no vibrational energy, substrate or electrode. The learned potential PET-MAD, with an electrostatic term of ours, relaxed 483 arrangements of a face on 1 cut of the crystal, with the inside held, and then 28 whole films. It also relaxed 1 start made from the forms that like films take at another thickness or strain, in a smaller cell or in a like compound. With steps from PET-MAD, r²SCAN+rVV10 relaxed 1 structure. No larger cell was searched, and no other phase unless this film or a like one fell into it. Every atom was free, with no symmetry. The other functionals' values are single points on that structure and on its crystal's. By our own marks, a film keeps its phase if at most a twentieth of its middle layers' bonds break, as few are new, and as vectors they lie within 0.42 Å of the crystal's on average. A bond that moves by over 1.2 Å counts as broken.", "known_errors": ["r²SCAN+rVV10's adsorption energies of water, with no vibrations, against 10 heats measured on oxides' powders: 39% off on average (our mark is 25%), and 10 are too large in size; the changes between them are 59% off (mark 50%), and 26 of 33 go the right way. This missed our marks.", "r²SCAN+rVV10's adsorption energies of water and ammonia, with no vibrations, against 6 from thermal desorption off single faces of TiO2 and MgO: 24% off on average (our mark is 25%), and 5 are too large in size; the changes between them are 40% off (mark 50%), and 6 of 6 go the right way. This met our marks.", "r²SCAN+rVV10's surface energies with water, against 7 measured on powders: 62% off on average (our mark is 25%), and 0 are too large in size; the changes between them are 92% off (mark 50%), and 13 of 17 go the right way. This missed our marks.", "The crystals' ionisation energies in HSE06, one-shot or self-consistent, against 9 from photoemission on oxides and GaN: 7% off on average (our mark is 10%), and 3 are too large in size; the changes between them are 71% off (mark 50%), and 24 of 27 go the right way. This missed our marks.", "A search with twice the effort, from another seed, found a lower form, by over 0.02 J/m², in 3 of 34 films with an ending or moved ions that keep their phase. The largest gain was 0.09 J/m², or 8% of their mean surface energy.", "The records give the forms so found, but a film with no such start may have missed as much.", "With hydrogen on the faces, the levels depend on which of several nearly tied arrangements is lowest. In 33 of our first 94 watered films with several forms, those within 0.1 eV of each other differed by over 0.5 eV in the vacuum's step, and by up to 1.9 eV, or 30% of an ionisation energy.", "In PBEsol, Quantum ESPRESSO's energies for each area differ from VASP's by 1.1% on average, in 82 of our bare films.", "On average over the 319 of our bare ZrO2 films that had both, one-shot HSE06 differs from self-consistent HSE06 by 0.2% in the energy for each area, +0.05 eV (+0.6%) in the ionisation energy and +0.12 eV (+2.4%) in the gap."], "thickness_at_the_crystal's_density_nm": 1.52, "r²SCAN+rVV10_phase": "Of the 40 bonds that its middle has as cut, it has broken 0, and it has made 0 new. As vectors they lie 0.03 Å from the crystal's. The coordination there is 6.7. So it keeps its phase.", "energies": {"about": "The film's energy over that of its crystal and the gases, for the area of its two faces, so it's their mean. The cell takes up 2 NH3, as free molecules at 0 K.", "surface_energy_J_per_m2": {"r²SCAN+rVV10": 1.019, "r²SCAN": 0.894, "PBEsol": 0.762, "LDA": 0.776, "one-shot HSE06": 0.866, "HSE06": 0.862, "spread_as_percent_of_the_main_value": 25}, "the_compound's_usual_phase": "monoclinic (P2₁/c)", "the_film's_energy_over_that_phase's_crystal_and_the_gases_meV_per_cation": {"r²SCAN+rVV10": 293.6, "r²SCAN": 257.6, "PBEsol": 219.5, "LDA": 223.5, "one-shot HSE06": 249.5, "HSE06": 248.3}, "coverage": "3.61 × (NH3 taken up) per nm²", "energy_of_the_change_from_the_bare_film_eV": {"for": "each (NH3 taken up)", "r²SCAN+rVV10": -1.61, "r²SCAN": -1.446, "PBEsol": -1.443, "LDA": -1.801, "one-shot HSE06": -1.315, "HSE06": -1.318, "methods_agree_on_the_sign": "yes"}}, "r²SCAN+rVV10_stress": {"about": "The film's stress beyond its crystal's, as the mean of its two faces. It's positive where a face would shrink, and x is along the cell's first axis.", "surface_stress_N_per_m": {"xx": 0.84, "yy": -1.37, "xy": -0.19}}, "levels_eV": {"the_top's_vacuum_over_the_bottom's": {"r²SCAN+rVV10": 0.0, "r²SCAN": 0.0, "PBEsol": 0.0, "LDA": 0.0, "HSE06": 0.0}, "about_the_edges": "Against the vacuum beside each face. The film's own edges are its last filled and first empty levels, wherever in the film they lie. The crystal's edges are those of the bulk, placed by the mean potential at the middle layers' cations, so they leave out surface states and confinement.", "the_film's_own_edges": {"r²SCAN+rVV10": {"top": {"ionisation_energy": 5.53, "electron_affinity": 1.63}, "bottom": {"ionisation_energy": 5.54, "electron_affinity": 1.64}, "gap": 3.9}, "one-shot HSE06": {"top": {"ionisation_energy": 6.27, "electron_affinity": 1.2}, "bottom": {"ionisation_energy": 6.27, "electron_affinity": 1.2}, "gap": 5.07}, "HSE06": {"top": {"ionisation_energy": 6.23, "electron_affinity": 1.27}, "bottom": {"ionisation_energy": 6.23, "electron_affinity": 1.27}, "gap": 4.96}}, "the_crystal's_edges": {"r²SCAN+rVV10": {"top": {"ionisation_energy": 5.83, "electron_affinity": 1.69}, "bottom": {"ionisation_energy": 5.84, "electron_affinity": 1.69}, "gap": 4.14}, "one-shot HSE06": {"top": {"ionisation_energy": 6.57, "electron_affinity": 1.25}, "bottom": {"ionisation_energy": 6.57, "electron_affinity": 1.25}, "gap": 5.32}, "HSE06": {"top": {"ionisation_energy": 6.55, "electron_affinity": 1.33}, "bottom": {"ionisation_energy": 6.56, "electron_affinity": 1.34}, "gap": 5.22}}, "change_in_the_crystal's_ionisation_energy_from_the_bare_film_as_the_faces'_mean": {"r²SCAN+rVV10": -1.95, "one-shot HSE06": -1.94, "HSE06": -1.96, "methods_agree_on_the_sign": "yes"}}, "r²SCAN+rVV10_structure": {"about": "Coordinations are Hoppe's effective ones, with their weighted bond lengths. An anion's charge is Bader's, with its hydrogens'. A face's anions are those down to 1.2 Å under its outer layer of cations.", "space_group_within_0.05_A": "P-1", "its_cut_leaves_two_like_faces": true, "the_crystal": {"coordination": 6.7, "bond_A": 2.143, "bader_charge_e": 2.67, "anions": ["4 O on 3 cations at 2.10 Å, -1.31 e", "4 O on 4 cations at 2.21 Å, -1.36 e"]}, "layers_of_cations_from_the_top": {"coordination": [5.8, 6.7, 6.7, 6.7, 6.7, 5.8], "bond_A": [2.117, 2.141, 2.143, 2.143, 2.141, 2.117], "bader_charge_e": [2.59, 2.66, 2.67, 2.67, 2.66, 2.59]}, "spacings_between_them_A": [2.229, 2.807, 2.257, 2.807, 2.229], "their_changes_from_the_crystal's_percent": [-1.5, 0.2, -0.3, 0.2, -1.5], "each_face's_anions_and_any_foreign_ones_inside": {"top": ["1 NH3 on 1 cation at 2.36 Å, +0.07 e", "2 O on 2 cations at 2.00 Å, -1.25 e", "2 O on 4 cations at 2.24 Å, -1.38 e"], "bottom": ["1 NH3 on 1 cation at 2.36 Å, +0.07 e", "2 O on 2 cations at 2.00 Å, -1.25 e", "2 O on 4 cations at 2.24 Å, -1.38 e"]}, "cell_A": [[5.234, 0.0, 0.0], [0.0, 5.291, 0.0], [0.0, 0.0, 31.5]], "fractional_positions": {"H": "0.3673 0.0959 0.7778; 0.3136 0.3974 0.7740; 0.1071 0.1923 0.7521; 0.8928 0.1169 0.2479; 0.6861 0.9122 0.2259; 0.6326 0.2138 0.2222", "N": "0.2977 0.2315 0.7581; 0.7022 0.0779 0.2419", "O": "0.7237 0.5446 0.7305; 0.8252 0.0448 0.7294; 0.2439 0.5090 0.6711; 0.2611 0.0070 0.6703; 0.7411 0.9856 0.6501; 0.7556 0.4851 0.6498; 0.1564 0.9012 0.5923; 0.3398 0.4028 0.5921; 0.8432 0.2505 0.5685; 0.6555 0.7513 0.5683; 0.2586 0.1657 0.5085; 0.2412 0.6659 0.5084; 0.7586 0.6416 0.4915; 0.7413 0.1418 0.4915; 0.3443 0.5565 0.4317; 0.1567 0.0572 0.4314; 0.6601 0.9051 0.4079; 0.8434 0.4067 0.4076; 0.2444 0.8235 0.3501; 0.2586 0.3230 0.3498; 0.7389 0.3012 0.3297; 0.7558 0.7993 0.3288; 0.1750 0.2645 0.2705; 0.2756 0.7648 0.2695", "Zr": "0.5708 0.2520 0.6984; 0.9386 0.7507 0.6929; 0.0494 0.2411 0.6250; 0.4523 0.7415 0.6248; 0.5444 0.4092 0.5358; 0.9555 0.9094 0.5358; 0.0444 0.3981 0.4642; 0.4554 0.8982 0.4641; 0.5476 0.5666 0.3752; 0.9504 0.0669 0.3749; 0.0613 0.5583 0.3071; 0.4290 0.0572 0.3015"}}, "run_times": ["a crystal's r²SCAN+rVV10 relaxation in VASP, with steps from PET-MAD (12 atoms): 274 s on 16 vCPUs (AMD EPYC).", "a search of the faces with the learned potential PET-MAD, 5 runs (36 to 44 atoms): 123 to 433 s each on 16 vCPUs (AMD EPYC, Intel Xeon).", "a film's r²SCAN+rVV10 relaxation in VASP, with steps from PET-MAD, 3 runs (36 to 44 atoms): 397 to 1,826 s each on 16 vCPUs (AMD EPYC, Intel Xeon).", "relaxations with the learned potential PET-MAD, 3 runs (36 to 44 atoms): 18 to 54 s each on 8 vCPUs (AMD EPYC, Intel Xeon).", "a film's single points in VASP, in r²SCAN+rVV10, r²SCAN, PBEsol and the LDA, with Bader's charges by critic2, 2 runs (36 to 44 atoms): 609 to 869 s each on 16 vCPUs (AMD EPYC).", "a film's one-shot HSE06 single point in VASP, after one in r²SCAN+rVV10, 2 runs (36 to 44 atoms): 437 to 550 s each on 16 vCPUs (AMD EPYC, Intel Xeon).", "a film's HSE06 single point in VASP, after one in r²SCAN+rVV10, 2 runs (36 to 44 atoms): 2,737 to 2,776 s each on 32 vCPUs (AMD EPYC).", "a crystal's single points in VASP, in r²SCAN+rVV10, r²SCAN, PBEsol and the LDA, with Bader's charges by critic2 (12 atoms): 187 s on 8 vCPUs (AMD EPYC).", "a crystal's one-shot HSE06 single point in VASP, after one in r²SCAN+rVV10, 2 runs (12 atoms): 177 to 197 s each on 8 vCPUs (AMD EPYC).", "a crystal's HSE06 single point in VASP, after one in r²SCAN+rVV10 (12 atoms): 854 s on 16 vCPUs (AMD EPYC).", "a crystal's single points in VASP, in r²SCAN+rVV10, r²SCAN, PBEsol and the LDA, with Bader's charges by critic2 (12 atoms): 179 s on 16 vCPUs (AMD EPYC).", "a crystal's HSE06 single point in VASP, after one in r²SCAN+rVV10 (12 atoms): 1,148 s on 32 vCPUs (AMD EPYC).", "a molecule's r²SCAN+rVV10 relaxation in VASP, and its single points in the other functionals (4 atoms): 344 s on 16 vCPUs (Intel Xeon)."]}